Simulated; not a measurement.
{"formula": "Ca2FeSi2", "space_group": "C2/m", "property": "orbital make-up of the electronic states", "method": {"name": "r²SCAN, with Löwdin's projections of the states", "program": "our DFT code", "known_error": "In our tests on 61 crystals, our DFT code and VASP agreed within 0.05 eV on a centre and 1 point on a share nine times in ten, but another choice of orbitals often changes a share by 10 to 60% of itself, and typically moves a centre by 0.1 eV, or by 0.3 for an early metal's d and 0.7 for a metal's p."}, "notes": ["Our DFT code projects the states on free atoms' orbitals, made orthogonal by Löwdin's method, and our own script averages over energy, so counts and shares are approximate.", "A shell's centre is the mean energy of the middle 80% of its filled states, over all its element's atoms, and its marks are the means around their 10% and 90% points. Its count includes its share of the bonds, so a formally empty shell has one too.", "Energies are from the Fermi level, and states are counted down to −12 eV, or −17 for Si 3p. A shell may have gaps between its marks, so its centre is a mean and needn't be a level. Weight in a distant band can pull a mark far out, and the centre too.", "Densities of states are of both spins, and are converged to about 5%, except beside narrow peaks and in dips. Those at the Fermi level are averaged over about 0.1 eV, so beside a steep edge they take in its tail.", "The rest of the states lies in shells that aren't named, such as most elements' outer s, or in no orbital, as between the atoms. Most metals' empty p shells aren't projected on, so their neighbours' counts and shares take in part of that weight.", "The empty d shell of Ca is projected on for the shares, and not for the counts.", "The d shell of Ca is wide enough to take in part of the neighbours' states, so its weight at the Fermi level can be too high.", "The remaining notes are on the crystal's structure and ground state.", "r²SCAN puts the magnetic metals Cr, Fe and Co too low in energy beside many of their compounds, so one that has been made can seem unstable, most of all where that element is among its competing phases.", "A non-collinear magnetic order, of which none was calculated, may be lower.", "r²SCAN can give a metal moments that are too large, or that the real one lacks, and can choose the wrong order."], "caution": "The crystal's structure or ground state is in some doubt; see the notes after the results.", "structure": {"cell": {"a": 10.702, "b": 4.313, "c": 10.295, "beta": 119.62}, "sites": [["Ca", "4i", 0.0038, 0, 0.1737], ["Ca", "4i", 0.1874, 0, 0.6056], ["Fe", "4i", 0.2774, 0, 0.1292], ["Si", "4i", 0.3467, 0, 0.9357], ["Si", "4i", 0.5017, 0, 0.3801]], "relaxed_in": "r²SCAN", "starting_structure": "a calculated one from the Alexandria database"}, "values": {"filled_shells": {"Fe 3d": {"electrons_per_atom": 6.7, "centre_eV": -2.62, "lower_mark_eV": -4.0, "upper_mark_eV": -0.6}, "Si 3p": {"electrons_per_atom": 3.7, "centre_eV": -2.27, "lower_mark_eV": -4.7, "upper_mark_eV": -0.6}}, "states_at_the_fermi_level_per_eV_per_atom": 0.24, "mean_states_per_eV_per_atom_in_ranges_from_the_fermi_level": {"−1.5 to 0 eV": 0.66, "−0.3 to 0 eV": 0.38, "0 to 0.3 eV": 0.34, "0 to 1.5 eV": 0.56}, "shares_at_the_fermi_level_percent": {"Fe 3d": 36, "Si 3p": 28, "Ca 3d": 25, "the rest": 11}, "states_at_the_fermi_level_per_eV_per_atom_of_its_element": {"Ca 3d": 0.15, "Fe 3d": 0.43, "Si 3p": 0.17}}, "ground_state": {"method": "r²SCAN", "program": "our DFT code", "energy_above_hull_meV_per_atom": 94, "magnetic_order": "antiferromagnetic"}, "notes_on_the_results": {"notes": ["Within 1.5 eV of the Fermi level the density of states, per eV and atom and averaged over about 0.1 eV, is highest (0.91) at +1.45 eV. Within 1.5 eV of the Fermi level it is lowest (0.23) at +0.05 eV.", "The remaining notes are on the crystal's structure and ground state.", "In its magnetic order, a distortion strains the crystal by up to 0.4% and shifts atoms by up to 0.02 Å, which is averaged out in the structure that is given."]}, "run_times": {"this_property": ["Our DFT code, r²SCAN single point with density of states, 2 runs (20 atoms, 140 k-points, 864-point k-mesh for the density of states, spin-polarised): 4.2 to 6.9 min each on 16 vCPUs.", "Of these, the runs added for the analysis of the shells (methods run: r²SCAN) used 1.8 vCPU-hours.", "Of these, the runs added for the analysis of the Fermi level (methods run: r²SCAN) used 66 vCPU-minutes.", "A calculation may also rest on runs that weren't added for it."]}}